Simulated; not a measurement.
{"material": "amorphous Tm₂O₃ on monolayer WS₂", "family": "amorphous insulators on monolayer channels", "design": {"channel": "WS2", "host": "Tm", "guest": null, "share": 0.3, "nitrogen": 0}, "what": "one periodic stack of amorphous Tm₂O₃ and monolayer WS₂, with two interfaces", "formula": "Tm44W12H8O70S24", "method": "A stack is periodic, with one perfect trigonal prismatic sheet of 12 formula units between the two faces of a film of the insulator. The film was melted and quenched alone by the learned potential PET-MAD, with every mass set to 25 u, and four hydrogens on each face, which extra anions balance (two H₂O in an oxide). Restraints kept it within 21 Å, the anions apart, and each hydrogen on an anion near its face. That potential, with D3's dispersion, laid the sheet on the film and set the stack's height. Then r²SCAN+rVV10 relaxed its atoms for up to about eight steps at Γ, and r²SCAN at one other k-point lined up the sheet and the film's middle by the potentials at their atoms. The insulator's edges are medians over 6 cells of the glass alone, which PET-MAD quenched and r²SCAN relaxed. They are from PBE0 with 1/ε∞ of exact exchange, in one snapshot of PET-MAD's zero-point and 300 K vibrations. The sheet is cut from the 2H crystal, as r²SCAN+rVV10 relaxes that. Its edges are the free sheet's in HSE06, each moved as spin–orbit coupling moves r²SCAN's. The code is our DFT code, but for the crystal, the spin–orbit shifts and the glass's ε∞, which are VASP's.", "check_against_measurements": {"summary": "This method failed its check, against 20 barriers for holes by photoemission on MoS₂ and WS₂ of one or more layers. A change of insulator was 1.31 eV off (root mean square), where 0.5 was allowed and predicting no change gives 1.28. The values were 1.0 eV off, and the worst, one each of TiO₂ and ZnO, 2.5 eV. Three changes of channel on silica were 0.95 eV off, against 0.57. Six conduction edges by internal photoemission were from 0.4 eV too low to 1.4 eV too high. These figures are from before hydrogen was tethered to the anions in the melt. The channel's gap, which the barrier for electrons subtracts, is unchecked, as are the density, the permittivity and the bonds.", "properties": {}}, "known_limit": "Where our DFT code holds a lanthanide's 4f shell in the core, it uses pslibrary's PAW files with an added f projector. That projector was set by agreement with VASP, so a repeat in VASP isn't wholly independent.", "caveats": ["The barriers rest on the dipoles of the film's faces, which the potential and the assumed amount of hydrogen set, and the standard errors leave that out. The potential feels no long-range field, and nothing keeps a film unpolarised. So a stack's barriers are for the film's middle, between faces whose own can differ by 2 eV. An insulator that is grown on a sheet may meet it quite differently, and its screening of the sheet's gap isn't included.", "A stack has a gap if r²SCAN gives it over 0.3 eV at its one k-point. The others are averaged in, and the mean is unsound if they are the majority.", "The learned potential treated Tm as Lu. DFT has Tm with its 4f shell in the core, so the edges leave out any 4f levels.", "By our own rule, a cell is partly crystallised if its cations' strongest Bragg peak is over half a perfect crystal's. Glassy ones have 0.15 to 0.4 of it, and some lie between.", "The hybrid's gaps of these glasses can miss those of real films by about 2 eV either way. Silica's is 9.9 eV against a measured 8.9 (Afanas'ev and Stesmans, 2000).", "The quick quench leaves defects in some films, such as molecules of water, or silicon with under four anions."], "this_stack": {"electron_barrier_ev": 2.922, "hole_barrier_ev": 0.643, "r2scan_gap_at_one_k_point_ev": 1.685}, "mean_of_all_stacks": {"electron_barrier_ev": 2.866, "hole_barrier_ev": 0.7, "percent_with_a_gap": 100.0}, "partly_crystallised": false, "strongest_bragg_peak_of_the_cations": 0.375, "closest_pair_across_without_hydrogen": {"atoms": "S–O", "angstrom": 2.67}, "hydrogens_on_no_anion": 0, "oxygens_with_two_or_more_hydrogens": 0, "quench_ps": 15.0, "structure_from_learned_potential": {"lattice_angstrom": [[10.97, 0.0, 0.0], [-5.485, 9.5, 0.0], [0.0, 0.0, 23.336]], "sites_fractional": [["W", 0.1547, 0.611, 0.0613], ["S", 0.8212, 0.2789, 0.995], ["S", 0.8204, 0.2762, 0.1284], ["W", 0.3217, 0.9465, 0.0606], ["S", 0.9876, 0.6103, 0.9945], ["S", 0.9903, 0.614, 0.1281], ["W", 0.1549, 0.1119, 0.0618], ["S", 0.8187, 0.7768, 0.9951], ["S", 0.8259, 0.7821, 0.1283], ["W", 0.3177, 0.4409, 0.0646], ["S", 0.9876, 0.1119, 0.9942], ["S", 0.9877, 0.1117, 0.1285], ["W", 0.4892, 0.7793, 0.0623], ["S", 0.1554, 0.4436, 0.9956], ["S", 0.1505, 0.4448, 0.13], ["W", 0.4878, 0.2782, 0.0634], ["S", 0.1547, 0.9459, 0.9939], ["S", 0.1553, 0.9453, 0.1279], ["W", 0.6562, 0.6118, 0.064], ["S", 0.3226, 0.2797, 0.9961], ["S", 0.3199, 0.275, 0.1307], ["W", 0.8211, 0.9457, 0.0616], ["S", 0.4851, 0.6052, 0.0002], ["S", 0.4868, 0.6119, 0.13], ["W", 0.6542, 0.111, 0.062], ["S", 0.3229, 0.7777, 0.9945], ["S", 0.3219, 0.781, 0.127], ["W", 0.8221, 0.4447, 0.0627], ["S", 0.4897, 0.1146, 0.9946], ["S", 0.4868, 0.1096, 0.1289], ["W", 0.9893, 0.7792, 0.061], ["S", 0.6548, 0.4463, 0.9969], ["S", 0.6567, 0.4452, 0.1304], ["W", 0.9873, 0.2778, 0.0619], ["S", 0.6544, 0.9451, 0.9951], ["S", 0.6548, 0.9453, 0.1293], ["O", 0.7543, 0.6368, 0.7842], ["O", 0.4788, 0.5141, 0.8125], ["O", 0.726, 0.1874, 0.4948], ["Tm", 0.4513, 0.5734, 0.2927], ["Tm", 0.5003, 0.596, 0.6535], ["O", 0.4896, 0.8473, 0.5503], ["O", 0.3883, 0.9657, 0.851], ["Tm", 0.6948, 0.3589, 0.4602], ["O", 0.2313, 0.6303, 0.4593], ["Tm", 0.0221, 0.6412, 0.7036], ["O", 0.5785, 0.3928, 0.6826], ["Tm", 0.6024, 0.8782, 0.3979], ["O", 0.8395, 0.2537, 0.8505], ["O", 0.4131, 0.7789, 0.3476], ["O", 0.7314, 0.5649, 0.4405], ["O", 0.7531, 0.8906, 0.7385], ["Tm", 0.315, 0.206, 0.4624], ["Tm", 0.0671, 0.5841, 0.2596], ["Tm", 0.4049, 0.895, 0.2772], ["Tm", 0.7972, 0.8535, 0.309], ["O", 0.0365, 0.3741, 0.5326], ["O", 0.3493, 0.0052, 0.5951], ["Tm", 0.9154, 0.169, 0.478], ["O", 0.8827, 0.7032, 0.6669], ["Tm", 0.1918, 0.317, 0.5614], ["O", 0.0212, 0.0124, 0.6831], ["O", 0.5734, 0.3234, 0.8638], ["O", 0.6664, 0.6963, 0.2438], ["O", 0.3156, 0.4488, 0.7007], ["O", 0.8545, 0.4121, 0.235], ["Tm", 0.6106, 0.1466, 0.8553], ["O", 0.1524, 0.6747, 0.6205], ["Tm", 0.9042, 0.6186, 0.3793], ["Tm", 0.4772, 0.2323, 0.6151], ["O", 0.9462, 0.8413, 0.3644], ["Tm", 0.7282, 0.4996, 0.2567], ["O", 0.1994, 0.8145, 0.242], ["O", 0.9179, 0.6744, 0.2821], ["O", 0.3509, 0.4186, 0.4899], ["O", 0.0459, 0.2571, 0.6402], ["Tm", 0.4703, 0.2203, 0.3236], ["O", 0.0997, 0.1283, 0.5123], ["O", 0.7296, 0.3849, 0.3373], ["Tm", 0.7346, 0.3059, 0.7072], ["O", 0.265, 0.1543, 0.2765], ["O", 0.5518, 0.739, 0.8967], ["O", 0.7858, 0.1394, 0.7225], ["Tm", 0.531, 0.5292, 0.4202], ["O", 0.8666, 0.4822, 0.7648], ["Tm", 0.1301, 0.2256, 0.3338], ["O", 0.6135, 0.6905, 0.3537], ["O", 0.0977, 0.8221, 0.7603], ["Tm", 0.5697, 0.9342, 0.7397], ["Tm", 0.1181, 0.911, 0.2956], ["Tm", 0.8311, 0.286, 0.5797], ["O", 0.8154, 0.0587, 0.5718], ["Tm", 0.7934, 0.2472, 0.2971], ["O", 0.4953, 0.3058, 0.409], ["O", 0.6304, 0.6514, 0.5792], ["O", 0.2668, 0.205, 0.615], ["Tm", 0.4983, 0.0411, 0.5192], ["Tm", 0.8684, 0.1042, 0.8042], ["O", 0.9175, 0.4272, 0.6527], ["Tm", 0.8124, 0.6385, 0.5849], ["Tm", 0.6417, 0.7381, 0.8155], ["O", 0.0512, 0.7439, 0.4487], ["O", 0.6416, 0.1852, 0.6267], ["Tm", 0.3671, 0.8337, 0.6288], ["O", 0.3068, 0.4387, 0.357], ["O", 0.3831, 0.9255, 0.7093], ["O", 0.1104, 0.649, 0.3473], ["Tm", 0.1399, 0.4781, 0.6556], ["Tm", 0.1489, 0.9932, 0.5742], ["O", 0.528, 0.7947, 0.6659], ["Tm", 0.8575, 0.0497, 0.6597], ["O", 0.1714, 0.1028, 0.3925], ["O", 0.9278, 0.8366, 0.5442], ["Tm", 0.3849, 0.7765, 0.8662], ["Tm", 0.3046, 0.9947, 0.7736], ["O", 0.8241, 0.4699, 0.5419], ["O", 0.5663, 0.1193, 0.2779], ["O", 0.9004, 0.9262, 0.8313], ["Tm", 0.004, 0.4416, 0.8153], ["O", 0.3199, 0.6428, 0.2453], ["O", 0.7444, 0.0093, 0.3302], ["Tm", 0.7125, 0.8525, 0.5324], ["Tm", 0.034, 0.5732, 0.5027], ["O", 0.4814, 0.9581, 0.4384], ["O", 0.2426, 0.9932, 0.4917], ["Tm", 0.9159, 0.8351, 0.7406], ["O", 0.9269, 0.4538, 0.4305], ["O", 0.0273, 0.2548, 0.4045], ["O", 0.0363, 0.3728, 0.3026], ["O", 0.5685, 0.1787, 0.7706], ["O", 0.4481, 0.7342, 0.7854], ["O", 0.203, 0.5768, 0.8561], ["O", 0.8184, 0.953, 0.454], ["O", 0.3204, 0.5362, 0.597], ["O", 0.991, 0.0184, 0.2676], ["O", 0.0789, 0.2905, 0.7817], ["O", 0.1443, 0.555, 0.7382], ["Tm", 0.2934, 0.5089, 0.7864], ["O", 0.315, 0.1918, 0.7604], ["Tm", 0.0156, 0.9257, 0.4494], ["O", 0.5094, 0.2515, 0.5234], ["Tm", 0.2717, 0.8243, 0.408], ["O", 0.5107, 0.4137, 0.2805], ["Tm", 0.1831, 0.2224, 0.7043], ["Tm", 0.1246, 0.4745, 0.3858], ["O", 0.3119, 0.9719, 0.3393], ["O", 0.6474, 0.9741, 0.8295], ["O", 0.5618, 0.7164, 0.4648], ["Tm", 0.522, 0.3648, 0.7768], ["Tm", 0.3833, 0.6333, 0.5145], ["H", 0.2868, 0.1954, 0.2388], ["H", 0.0001, 0.0514, 0.2286], ["H", 0.3205, 0.6352, 0.2042], ["H", 0.6769, 0.7214, 0.2039], ["H", 0.5135, 0.6452, 0.912], ["H", 0.5697, 0.3779, 0.8951], ["H", 0.7996, 0.5771, 0.7834], ["H", 0.9506, 0.9212, 0.864]]}, "structure_after_r2scan": {"lattice_angstrom": [[10.97, 0.0, 0.0], [-5.485, 9.5, 0.0], [0.0, 0.0, 23.336]], "sites_fractional": [["W", 0.1838, 0.5923, 0.0594], ["S", 0.8493, 0.2595, 0.9923], ["S", 0.8504, 0.2573, 0.1277], ["W", 0.3493, 0.9271, 0.059], ["S", 0.0163, 0.5909, 0.9926], ["S", 0.0195, 0.5936, 0.1272], ["W", 0.1836, 0.0915, 0.0583], ["S", 0.8494, 0.7572, 0.9928], ["S", 0.8534, 0.7604, 0.1273], ["W", 0.3489, 0.423, 0.0597], ["S", 0.0154, 0.0913, 0.9915], ["S", 0.0174, 0.0924, 0.1257], ["W", 0.5174, 0.7586, 0.0595], ["S", 0.1837, 0.4254, 0.9918], ["S", 0.1813, 0.4228, 0.126], ["W", 0.5169, 0.2592, 0.0601], ["S", 0.1827, 0.9247, 0.9909], ["S", 0.1841, 0.9275, 0.1265], ["W", 0.6842, 0.5915, 0.0613], ["S", 0.3514, 0.259, 0.9918], ["S", 0.3484, 0.2565, 0.1269], ["W", 0.8498, 0.925, 0.0594], ["S", 0.5182, 0.5888, 0.9947], ["S", 0.5132, 0.5893, 0.1271], ["W", 0.6844, 0.0924, 0.0599], ["S", 0.3503, 0.7597, 0.9929], ["S", 0.3514, 0.7623, 0.126], ["W", 0.8512, 0.4249, 0.0611], ["S", 0.5188, 0.0944, 0.9921], ["S", 0.5162, 0.0915, 0.1269], ["W", 0.0187, 0.7597, 0.0596], ["S", 0.6857, 0.4266, 0.994], ["S", 0.6836, 0.4246, 0.1282], ["W", 0.0152, 0.2581, 0.0589], ["S", 0.6834, 0.9252, 0.9924], ["S", 0.6837, 0.9254, 0.1271], ["O", 0.7156, 0.6266, 0.7808], ["O", 0.4566, 0.5124, 0.8253], ["O", 0.7189, 0.1932, 0.4952], ["Tm", 0.4484, 0.591, 0.2935], ["Tm", 0.4953, 0.6045, 0.6566], ["O", 0.4863, 0.8536, 0.5504], ["O", 0.3699, 0.9785, 0.8531], ["Tm", 0.6901, 0.3668, 0.463], ["O", 0.2269, 0.6437, 0.4604], ["Tm", 0.0188, 0.6553, 0.7048], ["O", 0.5683, 0.4032, 0.6818], ["Tm", 0.6002, 0.8791, 0.3962], ["O", 0.8224, 0.2567, 0.8511], ["O", 0.4304, 0.7753, 0.334], ["O", 0.7291, 0.572, 0.4411], ["O", 0.7316, 0.8913, 0.7465], ["Tm", 0.3113, 0.212, 0.4602], ["Tm", 0.0702, 0.5937, 0.2618], ["Tm", 0.4114, 0.9131, 0.2779], ["Tm", 0.7988, 0.862, 0.3071], ["O", 0.0314, 0.3785, 0.5334], ["O", 0.347, 0.0111, 0.593], ["Tm", 0.9081, 0.1779, 0.4772], ["O", 0.8786, 0.7201, 0.6692], ["Tm", 0.1837, 0.3177, 0.5626], ["O", 0.9959, 0.0265, 0.7011], ["O", 0.562, 0.3345, 0.8673], ["O", 0.6631, 0.7135, 0.24], ["O", 0.3084, 0.4584, 0.7049], ["O", 0.8573, 0.4213, 0.2318], ["Tm", 0.5942, 0.1555, 0.8553], ["O", 0.1443, 0.6833, 0.6203], ["Tm", 0.8979, 0.6237, 0.3793], ["Tm", 0.4683, 0.2389, 0.6143], ["O", 0.9451, 0.8479, 0.3636], ["Tm", 0.7299, 0.5104, 0.2545], ["O", 0.205, 0.8252, 0.2419], ["O", 0.9188, 0.6856, 0.2807], ["O", 0.3439, 0.4226, 0.4909], ["O", 0.0325, 0.2623, 0.6417], ["Tm", 0.4744, 0.2371, 0.3224], ["O", 0.1015, 0.1299, 0.5111], ["O", 0.7302, 0.399, 0.3339], ["Tm", 0.7227, 0.3151, 0.708], ["O", 0.2686, 0.1641, 0.2757], ["O", 0.5106, 0.7241, 0.9011], ["O", 0.7699, 0.1445, 0.7261], ["Tm", 0.5288, 0.5365, 0.4198], ["O", 0.8533, 0.4957, 0.7647], ["Tm", 0.1294, 0.2355, 0.3338], ["O", 0.6227, 0.6966, 0.3536], ["O", 0.0832, 0.8301, 0.7648], ["Tm", 0.554, 0.9387, 0.7421], ["Tm", 0.1213, 0.9218, 0.298], ["Tm", 0.8259, 0.2904, 0.582], ["O", 0.8118, 0.0668, 0.5721], ["Tm", 0.7959, 0.2586, 0.2971], ["O", 0.4949, 0.3149, 0.4085], ["O", 0.6251, 0.6607, 0.5818], ["O", 0.2486, 0.1965, 0.618], ["Tm", 0.4919, 0.0439, 0.5163], ["Tm", 0.8536, 0.1047, 0.806], ["O", 0.908, 0.4375, 0.6539], ["Tm", 0.8051, 0.6424, 0.5877], ["Tm", 0.6227, 0.7425, 0.821], ["O", 0.0386, 0.7483, 0.4516], ["O", 0.6335, 0.1935, 0.6283], ["Tm", 0.3624, 0.841, 0.6288], ["O", 0.3087, 0.4473, 0.3579], ["O", 0.3643, 0.9254, 0.7107], ["O", 0.1128, 0.6651, 0.3496], ["Tm", 0.1301, 0.4848, 0.6566], ["Tm", 0.1475, 0.993, 0.569], ["O", 0.529, 0.8101, 0.6662], ["Tm", 0.8394, 0.053, 0.6629], ["O", 0.1665, 0.1038, 0.3896], ["O", 0.9234, 0.8407, 0.5455], ["Tm", 0.366, 0.7862, 0.8645], ["Tm", 0.2909, 0.0071, 0.7743], ["O", 0.8162, 0.473, 0.5428], ["O", 0.57, 0.1361, 0.2751], ["O", 0.869, 0.9147, 0.8397], ["Tm", 0.9867, 0.4472, 0.8155], ["O", 0.2871, 0.6068, 0.24], ["O", 0.747, 0.0201, 0.3293], ["Tm", 0.7042, 0.8592, 0.5337], ["Tm", 0.0263, 0.5783, 0.5048], ["O", 0.4756, 0.9531, 0.436], ["O", 0.2504, 0.9946, 0.4859], ["Tm", 0.8958, 0.8347, 0.7467], ["O", 0.923, 0.4589, 0.4313], ["O", 0.0336, 0.2658, 0.4065], ["O", 0.0332, 0.384, 0.3052], ["O", 0.5526, 0.1887, 0.7712], ["O", 0.4315, 0.7344, 0.7868], ["O", 0.1841, 0.5832, 0.859], ["O", 0.8128, 0.9596, 0.4544], ["O", 0.3147, 0.5402, 0.5992], ["O", 0.9952, 0.0309, 0.2683], ["O", 0.0637, 0.2957, 0.786], ["O", 0.1297, 0.5577, 0.7403], ["Tm", 0.2759, 0.5069, 0.791], ["O", 0.3052, 0.2065, 0.7638], ["Tm", 0.0024, 0.9301, 0.4483], ["O", 0.4994, 0.2559, 0.5229], ["Tm", 0.257, 0.8401, 0.4147], ["O", 0.5114, 0.4269, 0.2772], ["Tm", 0.171, 0.2295, 0.7065], ["Tm", 0.1254, 0.4856, 0.3885], ["O", 0.3185, 0.9817, 0.3399], ["O", 0.6236, 0.9748, 0.8345], ["O", 0.556, 0.7208, 0.4648], ["Tm", 0.5129, 0.3804, 0.7787], ["Tm", 0.3767, 0.6367, 0.5153], ["H", 0.2995, 0.2153, 0.2401], ["H", 0.014, 0.0658, 0.2295], ["H", 0.2736, 0.5601, 0.2036], ["H", 0.6665, 0.7471, 0.2017], ["H", 0.4599, 0.6218, 0.8986], ["H", 0.5392, 0.3925, 0.8905], ["H", 0.7731, 0.5779, 0.7781], ["H", 0.9224, 0.9118, 0.8718]]}, "definitions": "The barrier for holes is the channel's valence edge less the insulator's, and that for electrons is the insulator's conduction edge less the channel's. By our own rule, the glass's valence edge passes over one filled level for every 20 anions, which in oxides usually puts it 0.2 to 0.7 eV under the highest, and with nitrogen can put it further. Its conduction edge passes over up to as many empty levels that are spread over fewer than ten atoms.", "run_times": ["r²SCAN and HSE06 on the channel in our DFT code, 2 runs (3 to 12 atoms): 22 to 28 s each on 16 vCPUs (AMD EPYC, Intel Xeon).", "melt, quench and vibrations of the glass with PET-MAD, 6 runs (100 atoms): 1,040 to 2,305 s each on 4 vCPUs (AMD EPYC, Intel Xeon).", "r²SCAN relaxation of the glass in our DFT code, 6 runs (100 atoms): 101 to 878 s each on 16 vCPUs (AMD EPYC, Intel Xeon).", "levels of the glass in our DFT code, once with HSE06 and twice with dielectric-dependent PBE0, 6 runs (100 atoms): 205 to 472 s each on 16 vCPUs (AMD EPYC, Intel Xeon).", "melt and quench of the film with PET-MAD, 16 runs (122 atoms): 722 to 2,474 s each on 4 vCPUs (AMD EPYC, Intel Xeon).", "relaxation of the sheet on the film with PET-MAD and D3, 16 runs (158 atoms): 423 to 664 s each on 4 vCPUs (AMD EPYC).", "r²SCAN+rVV10 relaxation of the stack in our DFT code, 16 runs (158 atoms): 76 to 179 s each on 16 vCPUs (AMD EPYC, Intel Xeon)."]}